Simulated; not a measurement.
{"formula": "Ta2Pd3Se8", "space_group": "Pbam", "property": "self-trapping of a carrier as a small polaron", "of": {"carrier": "hole"}, "method": {"name": "r²SCAN supercell at one k-point, searched from several distortions in PBEsol, with the carrier's self-interaction avoided by taking its energy from an orbital of the distorted, neutral cell and its forces from a run with a twentieth of it", "program": "VASP 6.6.1, with our DFT code for the permittivities", "known_error": "In 34 cases in oxides and halides, of which only three were free holes, it agreed with measurement on whether a carrier traps itself."}, "notes": ["Only a few of the crystal's bonds and sites were distorted, so a trap elsewhere isn't ruled out.", "The values leave out spin–orbit coupling."], "structure": {"cell": {"a": 11.053, "b": 15.456, "c": 3.583}, "sites": [["Pd", "2a", 0, 0, 0], ["Pd", "4g", 0.1406, 0.2782, 0], ["Ta", "4h", 0.2007, 0.8769, 0.5], ["Se", "4g", 0.0322, 0.8434, 0], ["Se", "4g", 0.2223, 0.9996, 0], ["Se", "4h", 0.0679, 0.3759, 0.5], ["Se", "4h", 0.2334, 0.7134, 0.5]], "relaxed_in": "r²SCAN", "starting_structure": "a calculated one from the Materials Project"}, "values": {"trapping_energy_eV": 0.0}, "ground_state": {"method": "r²SCAN", "program": "our DFT code", "energy_above_hull_meV_per_atom": 0, "magnetic_order": "none"}, "notes_on_the_results": {"notes": ["The supercell has 78 atoms, and its images lie 10.7 Å apart. In that cell, at one mean-value k-point, away from Γ, VASP relaxed six starting distortions with PBEsol, in which none bound the hole, and then the likeliest of them with r²SCAN. In r²SCAN, at that k-point, the undistorted cell's highest filled orbital is 55% on Se, 28% on Pd and 17% on Ta, counting only what lies within spheres about the atoms.", "No self-trapped hole was found. From the likeliest starting structure it spread too far to count as localised in both functionals, even when the forces that it exerts on the atoms were artificially increased. So the trapping energy is given as 0. A large polaron, wider than the cell, isn't ruled out.", "A starting distortion around a single atom was calculated for Se and Pd, and for no other element. A lower state may have been missed, since the starting structures covered two of the four sites of Se. Much of the valence-band top lies on Pd.", "The remaining notes are on the crystal's structure and ground state.", "At its size, the gap in r²SCAN is typically 20 to 40% too narrow, by our tests, and can be under half the real one."]}, "run_times": {"this_property": ["Our DFT code, r²SCAN single point (26 atoms, 20 k-points): 28 s on 4 vCPUs (AMD EPYC).", "Our DFT code, r²SCAN DFPT Γ-point phonons, permittivity and Born charges with their ground state (26 atoms, 40 k-points, 144-point k-mesh for the density and further k-points of its own for the field's response): 18 s on one H100 GPU."]}}